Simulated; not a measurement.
{"series": "Fluorite oxides with 1 Ca on cation sites and 1 anion vacancy, in a cell of 32 formula units, as a (001) film at -3% strain", "what_changes": "the host", "about": "These values are gathered from the members' own records, and the series may have further members that aren't given here. A pair of members is compared in the methods that have both. The methods disagree on it if two put it in opposite orders, each by more than any stated margin, and it's otherwise too close to tell if one is within that margin. Signs are counted likewise. A percentage is null where the mean size is within the margin. Agreement between methods doesn't show that they're right.", "quantities": [{"quantity": "the monoclinic (P2₁/c) phase's energy over that of the polar phase in the film's named orientation, in meV per formula unit", "methods_and_checks": ["DFT, from structures that the learned potential PET-MAD proposed. Each semilocal functional has its own relaxations, and any other method is a single point on those of r²SCAN+rVV10. A film is a bulk cell, strained from its own composition's stress-free polar phase. This phase takes its lowest orientation on that plane in r²SCAN+rVV10, while the polar one that it's set against isn't turned. The other methods mostly keep that orientation, which needn't be their lowest. The nearest checks against measurements follow, for r²SCAN+rVV10. The tetragonal phase's energy over the monoclinic's at 0 K, against the heats of that change in hot HfO2 and ZrO2: 28% too high on 2 values (mark 30%); the change is 98% off. This missed our marks. Whether the dopants with which one lab found a high remanent polarisation (Y, La, Sr, Ba, Nd, Sm and Er) favour polar over monoclinic HfO2, at 6.25%, more than those with a low one (Al, Ga, In, Mg, Co and Ni): 42 of 42 pairs go the right way. This met our marks. The order within either group wasn't tested. Which way HfO2's phases move with more Y, Sr, Ba, Mg or Ce, against experiment: 5 of 6 go the right way. This met our marks. The wrong one is Mg's."], "members": [{"member": "Hf0.5Zr0.5O2", "r²SCAN+rVV10": -20.5, "r²SCAN": -36.2, "PBEsol": -35.1, "LDA": -21.6, "HSE06": -42.4}, {"member": "HfO2", "r²SCAN+rVV10": -27.4, "r²SCAN": -43.6, "PBEsol": -41.5, "LDA": -29.8, "HSE06": -47.7}, {"member": "ZrO2", "r²SCAN+rVV10": -17.6, "r²SCAN": -32.6, "PBEsol": -32.0, "LDA": -17.5, "HSE06": -39.4}], "agreement": {"margin": 2.0, "all methods": {"on_each_member's_sign": {"agree": 3, "disagree": 0}, "on_each_pair's_order": {"agree": 3, "disagree": 0}}, "r²SCAN against r²SCAN+rVV10": {"on_each_member's_sign": {"agree": 3, "disagree": 0}, "on_each_pair's_order": {"agree": 3, "disagree": 0}, "mean_difference": -15.6, "mean_absolute_difference_as_percent_of_the_mean_size": 71.6, "mean_absolute_difference_in_changes_between_members_as_percent_of_their_mean_size": 12.2}, "PBEsol against r²SCAN+rVV10": {"on_each_member's_sign": {"agree": 3, "disagree": 0}, "on_each_pair's_order": {"agree": 3, "disagree": 0}, "mean_difference": -14.4, "mean_absolute_difference_as_percent_of_the_mean_size": 65.8, "mean_absolute_difference_in_changes_between_members_as_percent_of_their_mean_size": 5.1}, "LDA against r²SCAN+rVV10": {"on_each_member's_sign": {"agree": 3, "disagree": 0}, "on_each_pair's_order": {"agree": 3, "disagree": 0}, "mean_difference": -1.13, "mean_absolute_difference_as_percent_of_the_mean_size": 5.5, "mean_absolute_difference_in_changes_between_members_as_percent_of_their_mean_size": 25.5}, "HSE06 against r²SCAN+rVV10": {"on_each_member's_sign": {"agree": 3, "disagree": 0}, "on_each_pair's_order": {"agree": 3, "disagree": 0}, "mean_difference": -21.3, "mean_absolute_difference_as_percent_of_the_mean_size": 97.7, "mean_absolute_difference_in_changes_between_members_as_percent_of_their_mean_size": 16.3}}}, {"quantity": "the tetragonal (P4₂/nmc) phase's energy over that of the polar phase in the film's named orientation, in meV per formula unit", "methods_and_checks": ["DFT, from structures that the learned potential PET-MAD proposed. Each semilocal functional has its own relaxations, and any other method is a single point on those of r²SCAN+rVV10. A film is a bulk cell, strained from its own composition's stress-free polar phase. This phase takes its lowest orientation on that plane in r²SCAN+rVV10, while the polar one that it's set against isn't turned. The other methods mostly keep that orientation, which needn't be their lowest. The nearest checks against measurements follow, for r²SCAN+rVV10. The tetragonal phase's energy over the monoclinic's at 0 K, against the heats of that change in hot HfO2 and ZrO2: 28% too high on 2 values (mark 30%); the change is 98% off. This missed our marks. Whether the dopants with which one lab found a high remanent polarisation (Y, La, Sr, Ba, Nd, Sm and Er) favour polar over monoclinic HfO2, at 6.25%, more than those with a low one (Al, Ga, In, Mg, Co and Ni): 42 of 42 pairs go the right way. This met our marks. The order within either group wasn't tested. Which way HfO2's phases move with more Y, Sr, Ba, Mg or Ce, against experiment: 5 of 6 go the right way. This met our marks. The wrong one is Mg's."], "members": [{"member": "Hf0.5Zr0.5O2", "r²SCAN+rVV10": 4.1, "r²SCAN": 8.5, "PBEsol": 3.0, "LDA": -12.7, "HSE06": 1.6}, {"member": "HfO2", "note": "Its own record lists a doubt. In r²SCAN, the tetragonal phase relaxed to a structure nearer to the polar phase.", "r²SCAN+rVV10": 30.2, "PBEsol": 26.5, "LDA": 16.5, "HSE06": 19.0}, {"member": "ZrO2", "r²SCAN+rVV10": -19.8, "r²SCAN": -14.4, "PBEsol": -19.2, "LDA": -40.3, "HSE06": -14.0}], "agreement": {"margin": 2.0, "all methods": {"on_each_member's_sign": {"agree": 2, "disagree": 1}, "on_each_pair's_order": {"agree": 3, "disagree": 0}}, "PBEsol against r²SCAN+rVV10": {"on_each_member's_sign": {"agree": 3, "disagree": 0}, "on_each_pair's_order": {"agree": 3, "disagree": 0}, "mean_difference": -1.4, "mean_absolute_difference_as_percent_of_the_mean_size": 10.0, "mean_absolute_difference_in_changes_between_members_as_percent_of_their_mean_size": 8.6}, "LDA against r²SCAN+rVV10": {"on_each_member's_sign": {"agree": 2, "disagree": 1}, "on_each_pair's_order": {"agree": 3, "disagree": 0}, "mean_difference": -17.0, "mean_absolute_difference_as_percent_of_the_mean_size": 94.3, "mean_absolute_difference_in_changes_between_members_as_percent_of_their_mean_size": 13.6}, "HSE06 against r²SCAN+rVV10": {"on_each_member's_sign": {"agree": 2, "disagree": 0, "too_close_to_tell": 1}, "on_each_pair's_order": {"agree": 3, "disagree": 0}, "mean_difference": -2.63, "mean_absolute_difference_as_percent_of_the_mean_size": 36.0, "mean_absolute_difference_in_changes_between_members_as_percent_of_their_mean_size": 34.0}, "r²SCAN against r²SCAN+rVV10": {"on_each_member's_sign": {"agree": 2, "disagree": 0}, "on_each_pair's_order": {"agree": 1, "disagree": 0}, "mean_difference": 4.9, "mean_absolute_difference_as_percent_of_the_mean_size": 41.0, "mean_absolute_difference_in_changes_between_members_as_percent_of_their_mean_size": 4.2}}}, {"quantity": "the best-oriented polar phase's energy over that of the polar phase in the film's named orientation, in meV per formula unit", "methods_and_checks": ["DFT, from structures that the learned potential PET-MAD proposed. Each semilocal functional has its own relaxations, and any other method is a single point on those of r²SCAN+rVV10. A film is a bulk cell, strained from its own composition's stress-free polar phase. This phase takes its lowest orientation on that plane in r²SCAN+rVV10, while the polar one that it's set against isn't turned. The other methods mostly keep that orientation, which needn't be their lowest. The nearest checks against measurements follow, for r²SCAN+rVV10. The tetragonal phase's energy over the monoclinic's at 0 K, against the heats of that change in hot HfO2 and ZrO2: 28% too high on 2 values (mark 30%); the change is 98% off. This missed our marks. Whether the dopants with which one lab found a high remanent polarisation (Y, La, Sr, Ba, Nd, Sm and Er) favour polar over monoclinic HfO2, at 6.25%, more than those with a low one (Al, Ga, In, Mg, Co and Ni): 42 of 42 pairs go the right way. This met our marks. The order within either group wasn't tested. Which way HfO2's phases move with more Y, Sr, Ba, Mg or Ce, against experiment: 5 of 6 go the right way. This met our marks. The wrong one is Mg's."], "members": [{"member": "Hf0.5Zr0.5O2", "r²SCAN+rVV10": -62.6, "r²SCAN": -60.2, "PBEsol": -59.3, "LDA": -62.3, "HSE06": -63.9}, {"member": "HfO2", "r²SCAN+rVV10": -64.2, "r²SCAN": -62.0, "PBEsol": -60.8, "LDA": -63.8, "HSE06": -72.6}, {"member": "ZrO2", "r²SCAN+rVV10": -61.4, "r²SCAN": -59.1, "PBEsol": -58.2, "LDA": -61.5, "HSE06": -56.1}], "agreement": {"margin": 2.0, "all methods": {"on_each_member's_sign": {"agree": 3, "disagree": 0}, "on_each_pair's_order": {"agree": 1, "disagree": 0, "too_close_to_tell": 2}}, "r²SCAN against r²SCAN+rVV10": {"on_each_member's_sign": {"agree": 3, "disagree": 0}, "on_each_pair's_order": {"agree": 1, "disagree": 0, "too_close_to_tell": 2}, "mean_difference": 2.3, "mean_absolute_difference_as_percent_of_the_mean_size": 3.7, "mean_absolute_difference_in_changes_between_members_as_percent_of_their_mean_size": null}, "PBEsol against r²SCAN+rVV10": {"on_each_member's_sign": {"agree": 3, "disagree": 0}, "on_each_pair's_order": {"agree": 1, "disagree": 0, "too_close_to_tell": 2}, "mean_difference": 3.3, "mean_absolute_difference_as_percent_of_the_mean_size": 5.3, "mean_absolute_difference_in_changes_between_members_as_percent_of_their_mean_size": null}, "LDA against r²SCAN+rVV10": {"on_each_member's_sign": {"agree": 3, "disagree": 0}, "on_each_pair's_order": {"agree": 1, "disagree": 0, "too_close_to_tell": 2}, "mean_difference": 0.2, "mean_absolute_difference_as_percent_of_the_mean_size": 0.4, "mean_absolute_difference_in_changes_between_members_as_percent_of_their_mean_size": null}, "HSE06 against r²SCAN+rVV10": {"on_each_member's_sign": {"agree": 3, "disagree": 0}, "on_each_pair's_order": {"agree": 1, "disagree": 0, "too_close_to_tell": 2}, "mean_difference": -1.47, "mean_absolute_difference_as_percent_of_the_mean_size": 8.0, "mean_absolute_difference_in_changes_between_members_as_percent_of_their_mean_size": null}}}, {"quantity": "the polar phase's gap, in eV", "methods_and_checks": ["DFT, from structures that the learned potential PET-MAD proposed. Each semilocal functional has its own relaxations, and any other method is a single point on those of r²SCAN+rVV10. A film is a bulk cell, strained from its own composition's stress-free polar phase. The gap counts a defect's level. The nearest checks against measurements follow. The HSE06 gap, against a film of Hf0.5Zr0.5O2: 6% too high on 1 value (mark 10%). This met our marks."], "members": [{"member": "Hf0.5Zr0.5O2", "r²SCAN+rVV10": 4.04, "r²SCAN": 4.11, "PBEsol": 3.61, "LDA": 3.57, "HSE06": 5.18}, {"member": "HfO2", "r²SCAN+rVV10": 4.06, "r²SCAN": 4.16, "PBEsol": 3.64, "LDA": 3.58, "HSE06": 5.22}, {"member": "ZrO2", "r²SCAN+rVV10": 3.93, "r²SCAN": 4.0, "PBEsol": 3.52, "LDA": 3.5, "HSE06": 5.07}], "agreement": {"margin": 0.03, "all methods": {"on_each_member's_sign": {"agree": 3, "disagree": 0}, "on_each_pair's_order": {"agree": 2, "disagree": 0, "too_close_to_tell": 1}}, "r²SCAN against r²SCAN+rVV10": {"on_each_member's_sign": {"agree": 3, "disagree": 0}, "on_each_pair's_order": {"agree": 2, "disagree": 0, "too_close_to_tell": 1}, "mean_difference": 0.08, "mean_absolute_difference_as_percent_of_the_mean_size": 2.0, "mean_absolute_difference_in_changes_between_members_as_percent_of_their_mean_size": 23.1}, "PBEsol against r²SCAN+rVV10": {"on_each_member's_sign": {"agree": 3, "disagree": 0}, "on_each_pair's_order": {"agree": 2, "disagree": 0, "too_close_to_tell": 1}, "mean_difference": -0.42, "mean_absolute_difference_as_percent_of_the_mean_size": 10.5, "mean_absolute_difference_in_changes_between_members_as_percent_of_their_mean_size": 15.4}, "LDA against r²SCAN+rVV10": {"on_each_member's_sign": {"agree": 3, "disagree": 0}, "on_each_pair's_order": {"agree": 2, "disagree": 0, "too_close_to_tell": 1}, "mean_difference": -0.46, "mean_absolute_difference_as_percent_of_the_mean_size": 11.5, "mean_absolute_difference_in_changes_between_members_as_percent_of_their_mean_size": 38.5}, "HSE06 against r²SCAN+rVV10": {"on_each_member's_sign": {"agree": 3, "disagree": 0}, "on_each_pair's_order": {"agree": 2, "disagree": 0, "too_close_to_tell": 1}, "mean_difference": 1.15, "mean_absolute_difference_as_percent_of_the_mean_size": 28.6, "mean_absolute_difference_in_changes_between_members_as_percent_of_their_mean_size": 15.4}}}, {"quantity": "the barrier to uniform reversal by the tetragonal structure, in meV per formula unit", "methods_and_checks": ["DFT, from structures that the learned potential PET-MAD proposed. Each semilocal functional has its own relaxations, and any other method is a single point on those of r²SCAN+rVV10. A film is a bulk cell, strained from its own composition's stress-free polar phase. A barrier is its top over the starting state, so it leaves out the larger climb from any lower structure on the way. Barriers have no measured values. The nearest checks against measurements follow, for r²SCAN+rVV10. The steepest slope of a uniform reversal's energy against its polarisation, on the route where it's least, against the coercive fields along c of (111) HfO2 films with Ce, Y or Zr: 7.7 times as large on 5 values (mark 50%). This missed our marks. Films switch by nuclei and moving walls."], "members": [{"member": "Hf0.5Zr0.5O2", "r²SCAN+rVV10": 53.3, "r²SCAN": 53.6, "PBEsol": 48.8, "LDA": 42.5, "HSE06": 48.4}, {"member": "HfO2", "r²SCAN+rVV10": 74.5, "r²SCAN": 75.2, "PBEsol": 67.0, "LDA": 62.2, "HSE06": 65.8}, {"member": "ZrO2", "r²SCAN+rVV10": 37.8, "r²SCAN": 37.4, "PBEsol": 34.3, "LDA": 27.7, "HSE06": 33.8}], "agreement": {"margin": 2.0, "all methods": {"on_each_member's_sign": {"agree": 3, "disagree": 0}, "on_each_pair's_order": {"agree": 3, "disagree": 0}}, "r²SCAN against r²SCAN+rVV10": {"on_each_member's_sign": {"agree": 3, "disagree": 0}, "on_each_pair's_order": {"agree": 3, "disagree": 0}, "mean_difference": 0.2, "mean_absolute_difference_as_percent_of_the_mean_size": 0.8, "mean_absolute_difference_in_changes_between_members_as_percent_of_their_mean_size": 3.0}, "PBEsol against r²SCAN+rVV10": {"on_each_member's_sign": {"agree": 3, "disagree": 0}, "on_each_pair's_order": {"agree": 3, "disagree": 0}, "mean_difference": -5.17, "mean_absolute_difference_as_percent_of_the_mean_size": 9.4, "mean_absolute_difference_in_changes_between_members_as_percent_of_their_mean_size": 10.9}, "LDA against r²SCAN+rVV10": {"on_each_member's_sign": {"agree": 3, "disagree": 0}, "on_each_pair's_order": {"agree": 3, "disagree": 0}, "mean_difference": -11.1, "mean_absolute_difference_as_percent_of_the_mean_size": 20.0, "mean_absolute_difference_in_changes_between_members_as_percent_of_their_mean_size": 6.0}, "HSE06 against r²SCAN+rVV10": {"on_each_member's_sign": {"agree": 3, "disagree": 0}, "on_each_pair's_order": {"agree": 3, "disagree": 0}, "mean_difference": -5.87, "mean_absolute_difference_as_percent_of_the_mean_size": 10.6, "mean_absolute_difference_in_changes_between_members_as_percent_of_their_mean_size": 12.8}}}, {"quantity": "the barrier to uniform reversal across the cation planes, in meV per formula unit", "methods_and_checks": ["DFT, from structures that the learned potential PET-MAD proposed. Each semilocal functional has its own relaxations, and any other method is a single point on those of r²SCAN+rVV10. A film is a bulk cell, strained from its own composition's stress-free polar phase. A barrier is its top over the starting state, so it leaves out the larger climb from any lower structure on the way. Barriers have no measured values. The nearest checks against measurements follow, for r²SCAN+rVV10. The steepest slope of a uniform reversal's energy against its polarisation, on the route where it's least, against the coercive fields along c of (111) HfO2 films with Ce, Y or Zr: 7.7 times as large on 5 values (mark 50%). This missed our marks. Films switch by nuclei and moving walls."], "members": [{"member": "Hf0.5Zr0.5O2", "r²SCAN+rVV10": 114.6, "r²SCAN": 122.6, "PBEsol": 115.6, "LDA": 117.9, "HSE06": 135.5}, {"member": "HfO2", "r²SCAN+rVV10": 128.7, "r²SCAN": 137.1, "PBEsol": 127.0, "LDA": 127.6, "HSE06": 143.7}, {"member": "ZrO2", "r²SCAN+rVV10": 101.9, "r²SCAN": 110.0, "PBEsol": 104.4, "LDA": 107.7, "HSE06": 126.7}], "agreement": {"margin": 2.0, "all methods": {"on_each_member's_sign": {"agree": 3, "disagree": 0}, "on_each_pair's_order": {"agree": 3, "disagree": 0}}, "r²SCAN against r²SCAN+rVV10": {"on_each_member's_sign": {"agree": 3, "disagree": 0}, "on_each_pair's_order": {"agree": 3, "disagree": 0}, "mean_difference": 8.17, "mean_absolute_difference_as_percent_of_the_mean_size": 7.1, "mean_absolute_difference_in_changes_between_members_as_percent_of_their_mean_size": 1.5}, "PBEsol against r²SCAN+rVV10": {"on_each_member's_sign": {"agree": 3, "disagree": 0}, "on_each_pair's_order": {"agree": 3, "disagree": 0}, "mean_difference": 0.6, "mean_absolute_difference_as_percent_of_the_mean_size": 1.5, "mean_absolute_difference_in_changes_between_members_as_percent_of_their_mean_size": 15.7}, "LDA against r²SCAN+rVV10": {"on_each_member's_sign": {"agree": 3, "disagree": 0}, "on_each_pair's_order": {"agree": 3, "disagree": 0}, "mean_difference": 2.67, "mean_absolute_difference_as_percent_of_the_mean_size": 3.0, "mean_absolute_difference_in_changes_between_members_as_percent_of_their_mean_size": 25.7}, "HSE06 against r²SCAN+rVV10": {"on_each_member's_sign": {"agree": 3, "disagree": 0}, "on_each_pair's_order": {"agree": 3, "disagree": 0}, "mean_difference": 20.2, "mean_absolute_difference_as_percent_of_the_mean_size": 17.6, "mean_absolute_difference_in_changes_between_members_as_percent_of_their_mean_size": 36.6}}}, {"quantity": "the barrier on the lowest free path found, in meV per formula unit", "methods_and_checks": ["DFT, from structures that the learned potential PET-MAD proposed. Each semilocal functional has its own relaxations, and any other method is a single point on those of r²SCAN+rVV10. A film is a bulk cell, strained from its own composition's stress-free polar phase. A barrier is its top over the starting state, so it leaves out the larger climb from any lower structure on the way. On a free path the rows of atoms needn't reverse in step, so its barrier depends on the cell's size. The main method is r²SCAN+rVV10. The other methods have only the saddle that is highest in the main one. Barriers have no measured values. The nearest checks against measurements follow, for r²SCAN+rVV10. The steepest slope of a uniform reversal's energy against its polarisation, on the route where it's least, against the coercive fields along c of (111) HfO2 films with Ce, Y or Zr: 7.7 times as large on 5 values (mark 50%). This missed our marks. Films switch by nuclei and moving walls."], "members": [{"member": "Hf0.5Zr0.5O2", "note": "Its own record lists a doubt. In PET-MAD the free path passes through a structure 35 meV per formula unit below both polar states. The barrier that is given counts from the start, and the climb out of that structure is larger.", "r²SCAN+rVV10": 26.1, "r²SCAN": 24.8, "PBEsol": 23.5, "LDA": 28.3, "HSE06": 27.1}, {"member": "HfO2", "note": "Its own record lists a doubt. In PET-MAD the free path passes through a structure 46 meV per formula unit below both polar states. The barrier that is given counts from the start, and the climb out of that structure is larger.", "r²SCAN+rVV10": 25.9, "r²SCAN": 26.2, "PBEsol": 24.7, "LDA": 26.7, "HSE06": 27.3}, {"member": "ZrO2", "note": "Its own record lists a doubt. In PET-MAD the free path passes through a structure 35 meV per formula unit below both polar states. The barrier that is given counts from the start, and the climb out of that structure is larger.", "r²SCAN+rVV10": 21.3, "r²SCAN": 20.6, "PBEsol": 19.4, "LDA": 24.5, "HSE06": 23.6}], "agreement": {"margin": 2.0, "all methods": {"on_each_member's_sign": {"agree": 3, "disagree": 0}, "on_each_pair's_order": {"agree": 2, "disagree": 0, "too_close_to_tell": 1}}, "r²SCAN against r²SCAN+rVV10": {"on_each_member's_sign": {"agree": 3, "disagree": 0}, "on_each_pair's_order": {"agree": 2, "disagree": 0, "too_close_to_tell": 1}, "mean_difference": -0.567, "mean_absolute_difference_as_percent_of_the_mean_size": 3.1, "mean_absolute_difference_in_changes_between_members_as_percent_of_their_mean_size": 33.3}, "PBEsol against r²SCAN+rVV10": {"on_each_member's_sign": {"agree": 3, "disagree": 0}, "on_each_pair's_order": {"agree": 2, "disagree": 0, "too_close_to_tell": 1}, "mean_difference": -1.9, "mean_absolute_difference_as_percent_of_the_mean_size": 7.8, "mean_absolute_difference_in_changes_between_members_as_percent_of_their_mean_size": 29.2}, "LDA against r²SCAN+rVV10": {"on_each_member's_sign": {"agree": 3, "disagree": 0}, "on_each_pair's_order": {"agree": 2, "disagree": 0, "too_close_to_tell": 1}, "mean_difference": 2.07, "mean_absolute_difference_as_percent_of_the_mean_size": 8.5, "mean_absolute_difference_in_changes_between_members_as_percent_of_their_mean_size": 50.0}, "HSE06 against r²SCAN+rVV10": {"on_each_member's_sign": {"agree": 3, "disagree": 0}, "on_each_pair's_order": {"agree": 2, "disagree": 0, "too_close_to_tell": 1}, "mean_difference": 1.57, "mean_absolute_difference_as_percent_of_the_mean_size": 6.4, "mean_absolute_difference_in_changes_between_members_as_percent_of_their_mean_size": 27.1}}}, {"quantity": "the polarisation that reverses by the tetragonal structure, in μC/cm²", "methods_and_checks": ["DFT, from structures that the learned potential PET-MAD proposed. Each semilocal functional has its own relaxations, and any other method is a single point on those of r²SCAN+rVV10. A film is a bulk cell, strained from its own composition's stress-free polar phase. The nearest checks against measurements follow, for r²SCAN+rVV10. The polarisation by the tetragonal route, against spontaneous ones inferred from Y-doped HfO2 films: 12% off on 3 values (mark 20%). This met our marks. That polarisation, against √3 times the remanent one of (111) HfO2 films with Ce, Y or Zr: 2.1 times as large on 5 values (mark 20%); the changes are 46% off; 2 of 2 go the right way. This missed our marks. A remanent value counts only the part of a film that is polar and switches."], "members": [{"member": "Hf0.5Zr0.5O2", "r²SCAN+rVV10": 57.3, "r²SCAN": 56.3, "PBEsol": 57.7, "LDA": 58.0}, {"member": "HfO2", "r²SCAN+rVV10": 58.1, "r²SCAN": 56.8, "PBEsol": 58.2, "LDA": 59.5}, {"member": "ZrO2", "r²SCAN+rVV10": 57.6, "r²SCAN": 56.6, "PBEsol": 57.9, "LDA": 57.6}], "agreement": {"margin": 0.3, "all methods": {"on_each_member's_sign": {"agree": 3, "disagree": 0}, "on_each_pair's_order": {"agree": 1, "disagree": 0, "too_close_to_tell": 2}}, "r²SCAN against r²SCAN+rVV10": {"on_each_member's_sign": {"agree": 3, "disagree": 0}, "on_each_pair's_order": {"agree": 1, "disagree": 0, "too_close_to_tell": 2}, "mean_difference": -1.1, "mean_absolute_difference_as_percent_of_the_mean_size": 1.9, "mean_absolute_difference_in_changes_between_members_as_percent_of_their_mean_size": 37.5}, "PBEsol against r²SCAN+rVV10": {"on_each_member's_sign": {"agree": 3, "disagree": 0}, "on_each_pair's_order": {"agree": 1, "disagree": 0, "too_close_to_tell": 2}, "mean_difference": 0.267, "mean_absolute_difference_as_percent_of_the_mean_size": 0.5, "mean_absolute_difference_in_changes_between_members_as_percent_of_their_mean_size": 37.5}, "LDA against r²SCAN+rVV10": {"on_each_member's_sign": {"agree": 3, "disagree": 0}, "on_each_pair's_order": {"agree": 2, "disagree": 0, "too_close_to_tell": 1}, "mean_difference": 0.7, "mean_absolute_difference_as_percent_of_the_mean_size": 1.2, "mean_absolute_difference_in_changes_between_members_as_percent_of_their_mean_size": 175.0}}}, {"quantity": "the polarisation that reverses across the cation planes, in μC/cm²", "methods_and_checks": ["DFT, from structures that the learned potential PET-MAD proposed. Each semilocal functional has its own relaxations, and any other method is a single point on those of r²SCAN+rVV10. A film is a bulk cell, strained from its own composition's stress-free polar phase. The nearest checks against measurements follow, for r²SCAN+rVV10. The polarisation by the tetragonal route, against spontaneous ones inferred from Y-doped HfO2 films: 12% off on 3 values (mark 20%). This met our marks. That polarisation, against √3 times the remanent one of (111) HfO2 films with Ce, Y or Zr: 2.1 times as large on 5 values (mark 20%); the changes are 46% off; 2 of 2 go the right way. This missed our marks. A remanent value counts only the part of a film that is polar and switches."], "members": [{"member": "Hf0.5Zr0.5O2", "r²SCAN+rVV10": 64.4, "r²SCAN": 65.0, "PBEsol": 64.6, "LDA": 66.0}, {"member": "HfO2", "r²SCAN+rVV10": 65.1, "r²SCAN": 65.8, "PBEsol": 65.2, "LDA": 66.1}, {"member": "ZrO2", "r²SCAN+rVV10": 63.2, "r²SCAN": 63.7, "PBEsol": 63.6, "LDA": 65.5}], "agreement": {"margin": 0.3, "all methods": {"on_each_member's_sign": {"agree": 3, "disagree": 0}, "on_each_pair's_order": {"agree": 2, "disagree": 0, "too_close_to_tell": 1}}, "r²SCAN against r²SCAN+rVV10": {"on_each_member's_sign": {"agree": 3, "disagree": 0}, "on_each_pair's_order": {"agree": 3, "disagree": 0}, "mean_difference": 0.6, "mean_absolute_difference_as_percent_of_the_mean_size": 0.9, "mean_absolute_difference_in_changes_between_members_as_percent_of_their_mean_size": 10.5}, "PBEsol against r²SCAN+rVV10": {"on_each_member's_sign": {"agree": 3, "disagree": 0}, "on_each_pair's_order": {"agree": 3, "disagree": 0}, "mean_difference": 0.233, "mean_absolute_difference_as_percent_of_the_mean_size": 0.4, "mean_absolute_difference_in_changes_between_members_as_percent_of_their_mean_size": 15.8}, "LDA against r²SCAN+rVV10": {"on_each_member's_sign": {"agree": 3, "disagree": 0}, "on_each_pair's_order": {"agree": 2, "disagree": 0, "too_close_to_tell": 1}, "mean_difference": 1.63, "mean_absolute_difference_as_percent_of_the_mean_size": 2.5, "mean_absolute_difference_in_changes_between_members_as_percent_of_their_mean_size": 68.4}}}]}